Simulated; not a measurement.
{"formula": "Pb2MgWO6", "space_group": "Pnma", "property": "elastic stiffness", "method": {"name": "r²SCAN, from the stresses under strains of about 1% with the atoms relaxed, at 0 K", "program": "dft", "known_error": "In our tests of r²SCAN on semiconductors and insulators without moments, the bulk modulus was typically 6% from the measured one (167 crystals), and the shear modulus 4%, mostly too high (57)."}, "notes": ["The constants are the independent ones, in Voigt's notation, with x along a and y in the plane of a and b.", "The first three moduli are a polycrystal's, as Hill's means of Reuss's and Voigt's bounds, and they give the sound speeds and the Debye temperature. The hydrostatic bulk modulus is a single crystal's, in the limit of zero pressure. The minimum conductivity is Cahill's estimate of what vibrations alone would carry in the same solid fully disordered, at high temperature, and isn't the crystal's.", "An elastically stable crystal can still have unstable vibrations.", "The values leave out spin–orbit coupling.", "The remaining notes are on the crystal's structure and ground state.", "The gap in r²SCAN is typically 20 to 30% too narrow, by our tests."], "structure": {"cell": {"a": 11.493, "b": 7.916, "c": 5.738}, "sites": [["Pb", "8d", 0.1473, 0.0067, 0.2093], ["Mg", "4c", 0.3789, 0.25, 0.2462], ["W", "4c", 0.1135, 0.25, 0.7434], ["O", "4c", 0.0026, 0.25, 0.9845], ["O", "4c", 0.01, 0.25, 0.5055], ["O", "4c", 0.2358, 0.25, 0.0275], ["O", "4c", 0.2501, 0.25, 0.5406], ["O", "8d", 0.1341, 0.0102, 0.7732]], "relaxed_in": "r²SCAN", "starting_structure": "a measured one from the Crystallography Open Database"}, "values": {"bulk_modulus_GPa": 98.4, "shear_modulus_GPa": 58.6, "young_modulus_GPa": 147, "poisson_ratio": 0.25, "elastically_stable": true, "elastic_constants_GPa": {"C11": 171, "C12": 84.0, "C13": 30.9, "C22": 202, "C23": 73.9, "C33": 161, "C44": 64.3, "C55": 48.1, "C66": 71.9}, "density_g_per_cm3": 9.14, "hydrostatic_bulk_modulus_GPa": 95.6, "bulk_modulus_bounds_GPa": [95.6, 101], "shear_modulus_bounds_GPa": [57.2, 59.9], "universal_anisotropy_index": 0.29, "bulk_over_shear_modulus": 1.68, "young_moduli_along_x_y_z_GPa": [136, 139, 134], "linear_compressibilities_along_x_y_z_per_TPa": [4.3, 1.44, 4.72], "longitudinal_sound_speed_km_per_s": 4.39, "transverse_sound_speed_km_per_s": 2.53, "mean_sound_speed_km_per_s": 2.81, "debye_temperature_K": 355, "minimum_lattice_thermal_conductivity_W_per_m_K": 0.95}, "measured": ["Measured on Pb2MgWO6 (C2221): density 9190 kg/m³.", "Measured on Pb2MgWO6 (C2221): density 9190 kg/m³, or 9.19 g/cm³."], "ground_state": {"method": "r²SCAN", "program": "dft", "energy_above_hull_meV_per_atom": 0, "magnetic_order": "none"}, "run_times": {"this_property": ["r²SCAN relaxation in a fixed cell for the elastic constants, 7 runs (40 atoms, 36 k-points): from 26 s (7 steps) to 1.7 min (6 steps) on 16 vCPUs, summing to 6.0 min."]}}